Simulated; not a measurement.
{"formula": "MnFeAl2", "space_group": "Pmm2", "property": "altermagnetism and spin splitting", "method": {"name": "r²SCAN", "program": "dft", "known_error": "Its classing of a given order agreed with a second analysis for all 137 antiferromagnets in our tests, so it is as sure as the calculated order and structure."}, "notes": ["These values belong to the calculated collinear order, which may well not be the real one, and another order would have others.", "The remaining notes are on the crystal's structure and ground state.", "r²SCAN puts the magnetic metals Cr, Fe and Co too low in energy beside many of their compounds, so one that has been made can seem unstable, most of all where that element is among its competing phases.", "r²SCAN can give a metal moments that are too large, or that the real one lacks, and can choose the wrong order."], "caution": "The crystal's structure or ground state is in some doubt; see the notes after the results.", "structure": {"cell": {"a": 2.724, "b": 4.297, "c": 4.558}, "sites": [["Mn", "1a", 0, 0, 0], ["Fe", "1b", 0, 0.5, 0.3388], ["Al", "1c", 0.5, 0, 0.4896], ["Al", "1d", 0.5, 0.5, 0.8537]], "relaxed_in": "r²SCAN", "starting_structure": "a calculated one from the Alexandria database"}, "values": {"is_altermagnet": false, "largest_spin_moment_within_a_sphere_μB": 3.11}, "ground_state": {"method": "r²SCAN", "program": "dft", "energy_above_hull_meV_per_atom": 33, "magnetic_order": "antiferromagnetic"}, "notes_on_the_results": {"notes": ["In the calculated order, spins are parallel out to 2.72 Å, and opposed in all of the Fe–Mn pairs at 3.70 Å and in none at 3.80 Å. The real crystal's pattern can be another.", "It isn't an altermagnet, since a translation takes one spin's atoms to the other's, which makes the two spins' bands the same at every k-point. None of the orders that were searched is one.", "The remaining notes are on the crystal's structure and ground state.", "The crystal lies 33 meV per atom above another structure of this formula, one from our own calculations in space group I4/mmm."]}}